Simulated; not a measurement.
{"formula": "LaCrGe3", "space_group": "P6_3/mmc", "property": "Bader charges", "method": {"name": "r²SCAN, with Bader's analysis of the density", "program": "our DFT code", "known_error": "In our tests on over 100 crystals, our DFT code's and VASP's mean charges of an element differed by 0.01 e in the median, and by about 0.3 e at most, in perchlorates, where our DFT code's match a calculation with all the electrons."}, "notes": ["A Bader charge is not an oxidation state: in a salt it's usually smaller, and in an alloy it also counts how the atoms share the space.", "Our own script averages the atoms' charges, and gives any maximum of the density on a bond between two like atoms of a non-metal or metalloid to those atoms.", "Electrons between the atoms, as in an electride, count as an atom's unless the density has a maximum there.", "The remaining notes are on the crystal's structure and ground state.", "r²SCAN puts the magnetic metals Cr, Fe and Co too low in energy beside many of their compounds, so one that has been made can seem unstable, most of all where that element is among its competing phases.", "r²SCAN can give a metal moments that are too large, or that the real one lacks, and can choose the wrong order."], "caution": "The crystal's structure or ground state is in some doubt; see the notes after the results.", "structure": {"cell": {"a": 6.199, "c": 5.958}, "sites": [["La", "2c", "1/3", "2/3", 0.25], ["Cr", "2a", 0, 0, 0], ["Ge", "6h", 0.8044, 0.6088, 0.25]], "relaxed_in": "r²SCAN", "starting_structure": "a measured one from the Crystallography Open Database"}, "values": {"mean_charges_e": {"La": 1.51, "Cr": 0.7, "Ge": -0.74}, "mean_basin_volumes_Å3": {"La": 21.3, "Cr": 12.4, "Ge": 21.8}}, "ground_state": {"method": "r²SCAN", "program": "our DFT code", "energy_above_hull_meV_per_atom": 4, "magnetic_order": "antiferromagnetic"}, "notes_on_the_results": {"notes": ["The remaining notes are on the crystal's structure and ground state.", "In its magnetic order, a distortion shifts atoms by up to 0.01 Å, which is averaged out in the structure that is given."]}, "run_times": {"this_property": ["Our DFT code, r²SCAN single point with Bader charges (20 atoms, 320 k-points, spin-polarised): 52 s on 16 vCPUs (Intel Xeon)."]}}